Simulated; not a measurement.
{"formula": "SrCuIrO6", "space_group": "C2", "property": "effective masses", "method": {"name": "r²SCAN without spin–orbit coupling or phonons, as the bare bands' conductivity masses, averaged over each edge's carriers at 300 K", "program": "The DFT code and BoltzTraP2 26.3.1"}, "notes": ["A carrier's mass is the harmonic mean over directions.", "The distance to the next band is the least at one k-point, among the states within 0.1 eV of the edge.", "The masses are averaged over magnetic domains.", "Spin–orbit coupling on its heavy atoms can change the masses markedly.", "The moments are held in their order, which a real crystal may have lost at 300 K. Another order, even of nearly the same energy, can halve or double a heavy mass.", "The remaining notes are on the crystal's structure and ground state.", "r²SCAN binds monovalent Cu in oxides too weakly against divalent Cu and the metal, by about 0.1 eV for each Cu atom in our test against measurement. So it makes Cu₂O unstable against CuO and Cu, though the real one is stable.", "The magnetic orders were compared without spin–orbit coupling, which is strong on Ir, and can change which is lowest.", "r²SCAN can choose the wrong magnetic order, or give one to a crystal that really has none."], "caution": "Some of these results are doubtful; see the notes after them.", "values": {"electron_mass_mₑ": 9.0, "electron_masses_by_direction_mₑ": {"along b": 6.4, "at 8° from a": 7.7, "at 8° from the normal to the ab plane": 21}, "electron_density_of_states_mass_mₑ": 7.9, "effective_density_of_conduction_states_at_300_K_per_cm3": 5.6e+20, "distance_to_the_next_conduction_band_of_its_spin_eV": 0.04, "hole_mass_mₑ": 9.3, "hole_masses_by_direction_mₑ": {"at 11° from a": 5.9, "at 11° from the normal to the ab plane": 10, "along b": 19}, "hole_density_of_states_mass_mₑ": 10, "effective_density_of_valence_states_at_300_K_per_cm3": 8e+20, "distance_to_the_next_valence_band_of_its_spin_eV": 0.05}, "structure": {"cell": {"a": 5.431, "b": 8.54, "c": 5.273, "beta": 94.79}, "sites": [["Sr", "2a", 0, 0, 0], ["Cu", "2b", 0, 0.6964, 0.5], ["Ir", "2b", 0, 0.3525, 0.5], ["O", "4c", 0.123, 0.5351, 0.6957], ["O", "4c", 0.158, 0.2349, 0.7426], ["O", "4c", 0.1948, 0.8456, 0.673]], "relaxed_in": "r²SCAN", "starting_structure": "a calculated one from the Alexandria database"}, "ground_state": {"method": "r²SCAN", "program": "dft", "energy_above_hull_meV_per_atom": 83, "magnetic_order": "antiferromagnetic"}, "notes_on_the_results": {"notes": ["The gap of these bands, 0.54 eV, is well under HSE06's, 1.67, but HSE06 can overstate the gaps of such compounds, so either may be the nearer.", "The real crystal may be a metal, without these band edges.", "The magnetic cell is twice as large as the crystal's primitive cell. That folds the bands, so the next band can be the same one, brought from another wavevector.", "The remaining notes are on the crystal's structure and ground state.", "Without a U, the gap in r²SCAN of a compound with moments on an open d shell can be several times too narrow."], "on_the_method": {"known_error": "We have no test on magnets or on bands as narrow as its electrons' and holes', whose masses depend strongly on the functional, and whose real carriers often hop as small polarons."}}, "run_times": {"this_property": ["r²SCAN single point with band energies, 5 runs (18 atoms, 150 k-points, spin-polarised): from 35 s (bands at 1 k-point) to 2.1 min (bands at 320 k-points) on 16 vCPUs (AMD EPYC), summing to 6.7 min.", "BoltzTraP2, band interpolation and Boltzmann transport (18 atoms, 16 bands, 371 irreducible k-points): 7 s on 4 vCPUs (AMD EPYC).", "Together these used 1.8 vCPU-hours."]}}